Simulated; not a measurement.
{"molecule": "Ru(acac)(CO)2", "what": "The cross section and rate for the ionisation of (acetylacetonato)dicarbonylruthenium by electrons, with its polarisability, in the gas", "formula": "C7H7O4Ru", "ligands": {"acac": "acetylacetonato", "CO": "carbonyl"}, "about": "Each species is calculated as one molecule in vacuum, in its lowest form found. Molecules are chosen to fill series, and some have never been made.", "series": ["The ions of M(acac)(CO)2, in the gas", "The ions of Ru(CO)2X, in the gas", "The ions of Ru(acac)ₙ(CO)2, in the gas", "The ions of Ru(acac)(CO)ₙ, in the gas"], "method": {"structure": "The lowest form found of the neutral, a doublet, from starts that the learned potential OrbMol-v2 proposed. It was relaxed in ωB97X-D3(BJ), in PySCF.", "cross_section": "The binary-encounter-Bethe (BEB) model of Kim and Rudd (Phys. Rev. A 50, 3954), a formula with no fitted constant, on the binding and kinetic energies of Hartree–Fock orbitals from PySCF 2.15.1. Those are in def2-TZVP. The level with the largest share (92%) of the orbital that ωB97X-D3(BJ)'s ion lacks is moved to ωB97M-V's vertical ionisation energy, as is any that lies above that, and the others keep Hartree–Fock's energies, which are often too deep. The rates depend strongly on those levels, so they're rougher than the peak. It's the total over all the ions that a collision gives, but leaves out excitation followed by autoionisation. Orbitals of like energies are listed together. Atoms beyond Ne have that basis uncontracted, and SBKJC core potentials, after Huo and Kim (Chem. Phys. Lett. 319, 576). Ionisation from those cores is left out.", "on_G₀W₀'s_levels": "The same sum, on ωB97X-D3(BJ)'s orbitals in that basis, with their binding energies from PySCF's G₀W₀ (density-fitted, by analytic continuation), and with no level moved. Each estimates a band of the photoelectron spectrum, without spin–orbit coupling, though beyond about 20 eV a real band often breaks up into satellites. Levels that DFT puts deeper than 40 eV only keep DFT's energies, and are marked so. A level's make-up is Löwdin's, in the free atoms' orbitals. Each spin has levels of its own, which only roughly stand for the ion's multiplets.", "dipole_and_polarisability": "ωB97M-V without its VV10 term, in PySCF, with all electrons in x2c-TZVPPall and diffuse functions. The polarisability is the electronic part alone, from the dipole in small static fields."}, "checks_against_measurements": ["On 1 measured peak cross section of a transition metal's compound, BEB on Hartree–Fock's levels is off by 0.30 Å² (2.0%), but that is too few to judge. BEB on G₀W₀'s levels is off by 9.7%.", "The rates, and the cross sections away from the peak, aren't checked.", "On 23 measured first photoelectron bands of transition metals' compounds (mostly closed shells), G₀W₀ is off by a mean of 0.25 eV (2.6%) and at most 0.7 eV, which passes the limit of 5% that was set beforehand. Their deeper levels aren't checked.", "On 16 measured polarisabilities (of hydrides, halides, three metallocenes and OsO4), ωB97M-V is off by a mean of 0.31 Å³ (3.6%), which passes the limit of 6% that was set beforehand, as do its trends. It had no case like this one, so this counts as unchecked."], "vertical_ionisation_energy_eV": {"ωB97M-V": 8.36, "PBE0-D3(BJ)": 8.2, "r²SCAN-D4": 8.12, "B2GP-PLYP-D3(BJ)": 8.36}, "Hartree–Fock_orbitals_[binding_eV,kinetic_eV,electrons]": [[9.0, 42.6, 2, "moved to the ionisation energy"], [10.2, 64.9, 2], [10.4, 56.3, 1], [10.7, 63.5, 2], [10.9, 59.5, 1], [11.1, 66.3, 1], [11.8, 59.2, 2], [13.2, 55.5, 2], [14.0, 47.3, 2], [14.5, 39.0, 2], [14.8, 33.7, 2], [15.2, 45.7, 2], [15.4, 29.3, 2], [16.2, 31.3, 2], [16.4, 46.4, 2], [16.7, 54.7, 2], [16.8, 32.2, 2], [17.3, 51.9, 8], [17.7, 47.2, 2], [18.3, 39.9, 2], [18.9, 50.0, 2], [20.2, 54.9, 2], [21.8, 67.2, 4], [22.0, 47.4, 2], [26.1, 37.6, 2], [27.6, 40.1, 2], [29.0, 44.7, 2], [37.4, 70.2, 4], [40.7, 77.4, 4], [58.0, 60.6, 1], [59.3, 59.3, 2], [61.0, 59.6, 3], [87.3, 37.2, 2], [307.4, 436.0, 14], [560.4, 794.4, 8]], "BEB_cross_section_Å²": {"10 eV": 0.279, "12 eV": 1.01, "15 eV": 2.56, "20 eV": 6.65, "30 eV": 14.0, "50 eV": 21.0, "70 eV": 23.1, "100 eV": 23.4, "200 eV": 19.6, "500 eV": 12.0, "1000 eV": 7.43}, "its_peak": {"eV": 87, "Å²": 23.5}, "BEB_rate_coefficient_for_Maxwellian_electrons_m³_per_s": {"kT = 2 eV": {"value": 5.4e-16, "with_the_methods'_highest_and_lowest_ionisation_energies": [5.4e-16, 6e-16]}, "kT = 3 eV": {"value": 4e-15, "with_the_methods'_highest_and_lowest_ionisation_energies": [4e-15, 4.2e-15]}, "kT = 5 eV": {"value": 2.6e-14, "with_the_methods'_highest_and_lowest_ionisation_energies": [2.6e-14, 2.6e-14]}, "kT = 10 eV": {"value": 1.4e-13, "with_the_methods'_highest_and_lowest_ionisation_energies": [1.4e-13, 1.4e-13]}}, "on_G₀W₀'s_levels": {"G₀W₀_levels_[binding_eV,kinetic_eV,electrons,make-up]": [[8.5, 50.8, 2, "43% C 2p, 35% O 2p"], [8.6, 64.4, 1, "79% Ru 4d"], [9.0, 64.2, 3, "68% Ru 4d"], [9.3, 52.5, 1, "54% Ru 4d, 31% C 2p"], [9.3, 65.7, 1, "68% Ru 4d, 21% O 2p"], [9.6, 55.9, 1, "63% Ru 4d, 24% C 2p"], [10.2, 62.3, 2, "61% O 2p, 29% C 2p"], [11.4, 57.6, 2, "55% O 2p"], [12.7, 48.1, 2, "52% O 2p, 27% C 2p"], [13.3, 38.9, 2, "42% C 2p, 31% O 2p"], [13.8, 35.7, 2, "58% C 2p, 30% H 1s"], [13.8, 49.3, 2, "40% C 2p, 32% O 2p"], [14.5, 30.1, 2, "56% C 2p, 36% H 1s"], [14.7, 47.6, 2, "48% C 2p, 38% O 2p"], [15.1, 32.2, 2, "55% C 2p, 21% H 1s"], [15.1, 54.2, 2, "47% O 2p, 28% C 2p"], [15.3, 51.2, 2, "31% C 2p, 28% O 2p"], [15.4, 38.7, 2, "51% C 2p, 36% O 2p"], [15.5, 45.6, 2, "49% O 2p, 40% C 2p"], [15.5, 53.7, 4, "55% O 2p, 29% C 2p"], [15.8, 48.9, 2, "48% O 2p, 38% C 2p"], [16.3, 37.6, 2, "52% C 2p, 22% O 2p"], [16.8, 52.0, 2, "43% O 2p, 34% C 2p"], [17.8, 59.0, 2, "49% O 2p"], [18.6, 68.1, 2, "46% O 2p, 22% C 2s"], [18.9, 60.7, 2, "38% O 2p, 24% C 2s"], [19.4, 47.9, 2, "36% C 2p, 27% C 2s"], [22.7, 38.6, 2, "44% C 2s, 30% C 2p"], [24.0, 41.2, 2, "48% C 2s, 22% C 2p"], [24.7, 45.7, 2, "54% C 2s, 22% C 2p"], [31.5, 70.8, 4, "57% O 2s"], [34.4, 78.5, 4, "57% O 2s"], [52.9, 60.2, 3, "98% Ru 4p", "DFT's"], [53.8, 60.1, 3, "98% Ru 4p", "DFT's"], [76.8, 37.5, 2, "95% Ru 4s", "DFT's"], [281.2, 435.4, 14, "99% C 1s", "DFT's"], [524.0, 793.8, 8, "100% O 1s", "DFT's"]], "BEB_cross_section_Å²": {"10 eV": 0.554, "12 eV": 1.8, "15 eV": 4.05, "20 eV": 9.65, "30 eV": 18.2, "50 eV": 25.7, "70 eV": 27.8, "100 eV": 27.7, "200 eV": 22.9, "500 eV": 13.9, "1000 eV": 8.51}, "its_peak": {"eV": 82, "Å²": 28.0}, "BEB_rate_coefficient_for_Maxwellian_electrons_m³_per_s": {"kT = 2 eV": 9e-16, "kT = 3 eV": 6.2e-15, "kT = 5 eV": 3.7e-14, "kT = 10 eV": 1.9e-13}, "agreement": "Its first level, at 8.41 eV, is within 1% of ωB97M-V's vertical ionisation energy without its spin–orbit shift. Its peak is 19% above that on Hartree–Fock's levels, and its rate at kT = 3 eV is 56% above theirs."}, "in_ωB97M-V": {"dipole_moment_D": 3.49, "mean_polarisability_Å³": 20.5}, "atoms_in_ωB97X-D3(BJ)_Å": "Ru 0.000 0.000 0.000; C 4.027 -1.675 -0.102; C 2.903 -0.753 0.303; O 1.787 -0.996 -0.261; C 3.147 0.269 1.235; C 2.190 1.190 1.694; C 2.593 2.244 2.698; O 0.968 1.234 1.339; H 4.168 -1.610 -1.192; H 3.739 -2.712 0.127; H 4.972 -1.437 0.404; H 4.158 0.356 1.632; H 1.961 2.146 3.593; H 2.399 3.239 2.269; H 3.650 2.170 2.985; C -0.836 -1.145 -1.225; O -1.327 -1.856 -1.977; C -1.604 0.931 0.268; O -2.575 1.511 0.447", "run_times": ["ωB97X-D3(BJ) relaxations of a neutral species, with its vibrations, and its single points in four functionals and with spin–orbit coupling, and its ions at that structure, its Hartree–Fock orbitals and its dipole in small fields, in PySCF (19 atoms): 2,759 s on 16 vCPUs (AMD EPYC).", "ωB97X-D3(BJ) single points of a neutral and its cation, with the neutral's Hartree–Fock orbitals and G0W0 levels, in PySCF (19 atoms): 485 s on 16 vCPUs (Intel Xeon)."]}